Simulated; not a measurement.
{"formula": "TaNbSi2As2", "space_group": "P4mm", "property": "surface energy and work function", "of": {"face": "(1 0 1)", "terminations": ["half a plane of As, with Si at 0.37 Å beneath it as cut", "half a plane of As, with As at 0.88 Å beneath it as cut"]}, "method": {"name": "r²SCAN on a slab", "program": "dft", "known_error": "In our r²SCAN tests, work functions were 0.2 eV too low on average and up to 0.7 (37 faces of 16 crystals), and five elements' mean surface energies within 21% of measurement; compounds' are untested."}, "notes": ["The surface stress is rough: in our test on one face of a metal, it went from 0.8 to 1.9 N/m with the mesh and the thickness.", "The cut leaves half of one plane on each side, and a face that ends in a whole plane can have very different values.", "The slab's two sides differ, so its energy and stress are their means, and any pair of numbers is in the order of the terminations.", "The slab is bare and stoichiometric. A learned potential (PET-OMat) chose its cut and starting positions, from which r²SCAN relaxed it, with its middle held. A reconstruction may have been missed, and no other thickness was tried.", "The values leave out spin–orbit coupling."], "caution": "Some of these results are doubtful; see the notes after them.", "structure": {"cell": {"a": 3.502, "c": 7.893}, "sites": [["Ta", "1a", 0, 0, 0], ["Nb", "1b", 0.5, 0.5, 0.4911], ["Si", "2c", 0.5, 0, 0.7462], ["As", "1a", 0, 0, 0.3582], ["As", "1b", 0.5, 0.5, 0.1322]], "relaxed_in": "r²SCAN", "starting_structure": "a calculated one from the Open Quantum Materials Database", "slab": {"atoms": 60, "thickness_A": 16.0, "surface_cell": {"a": 7.0, "b": 8.64, "gamma": 90.0}}}, "values": {"mean_surface_energy_J_per_m2": 1.97, "work_function_eV": [4.82, 4.88], "mean_tensile_surface_stress_averaged_over_directions_N_per_m": 2.4, "outer_atoms_move_out_from_slab_middle_A": [{"As": -0.07}, {"As": -0.05}]}, "ground_state": {"method": "r²SCAN", "program": "dft", "energy_above_hull_meV_per_atom": 0, "magnetic_order": "none"}, "notes_on_the_results": {"notes": ["Relaxing forms new Si–As bonds of 2.59 Å.", "It moves As atoms by up to 1.1 Å, so the values are of a face that has rearranged, and may no longer end as it was cut.", "The cut breaks 8.3 Nb–As (2.69 to 2.83 Å), 6.6 Si–Si (2.48 Å), 6.6 Ta–As (2.69 Å), 3.3 Nb–Nb (3.50 Å), 3.3 Nb–Si (2.67 Å), 3.3 Ta–Si (2.66 Å) and 3.3 Ta–Ta (3.50 Å) bonds per nm², besides 6.6 As–As (3.05 Å) contacts, for the two new faces together.", "Another cut of this face gives 1.92 J/m², as the mean of its two sides."]}, "run_times": {"this_property": ["The learned potential PET-OMat, first guess at the structure, which DFT may not use (6 atoms): 9 s on 4 vCPUs (AMD EPYC).", "The learned potential PET-OMat, screening and relaxations of candidate slabs, 3 runs (at most 112 atoms): from 38 s (1 face) to 2.6 min (12 faces) on 16 vCPUs (AMD EPYC), summing to 4.0 min.", "r²SCAN relaxation in a fixed cell, 5 runs (cell with vacuum): from 18 s (12 atoms, 121 k-points, 5 steps) to 96 s (60 atoms, 30 k-points, 7 steps) on 16 vCPUs, summing to 5.4 min.", "r²SCAN single point, 4 runs: from 30 s (6 atoms, 2,304 k-points) to 89 s (6 atoms, 2,352 k-points) on 4 vCPUs (Intel Xeon), summing to 3.6 min.", "r²SCAN single point, 6 runs: from 26 s (12 atoms, 1,216 k-points) to 3.0 min (48 atoms, 64 k-points, cell with vacuum) on 16 vCPUs, summing to 8.2 min.", "Together these used 4.9 vCPU-hours.", "These runs were for 5 cuts of its faces together."]}}